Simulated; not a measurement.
{"formula": "C6H20Cl4N4", "space_group": "C2/m", "property": "electric field gradients and quadrupole couplings", "method": {"name": "r²SCAN+rVV10", "program": "dft", "known_error": "In our tests on 74 crystals, 83 quadrupole couplings of various elements lay typically 10% from the measured ones, and within 25% four times in five, though small ones can be far off."}, "notes": ["The gradients are for atoms at rest. Vzz is the tensor's principal value of largest size. A coupling is the size of eQVzz/h, for the isotope's tabulated quadrupole moment Q (Stone, IAEA, INDC(NDS)-0833, 2021). A site's number counts its element's sites in the structure's order.", "Our tests had no ²H, and no ¹⁴N in a molecule. Where water or a CH₃, NH₃ or NH₄ group turns, a measured coupling is an average, and can be far smaller.", "The remaining notes are on the crystal's structure and ground state.", "In a crystal of molecules, the gap in r²SCAN+rVV10 was typically 35 to 45% narrower than by G₀W₀ in our tests."], "structure": {"cell": {"a": 11.597, "b": 8.047, "c": 6.709, "beta": 101.55}, "sites": [["C", "4g", 0, 0.0835, 0], ["C", "8j", 0.1071, 0.1855, 0.085], ["H", "8j", 0.0255, 0.3276, 0.289], ["H", "8j", 0.1099, 0.1685, 0.4008], ["H", "8j", 0.1145, 0.2904, 0.9846], ["H", "8j", 0.1722, 0.3392, 0.3308], ["H", "8j", 0.189, 0.1161, 0.1057], ["N", "8j", 0.1016, 0.2588, 0.2886], ["Cl", "4i", 0.1726, 0, 0.6513], ["Cl", "4i", 0.385, 0, 0.2887]], "relaxed_in": "r²SCAN+rVV10", "starting_structure": "a measured one from the Crystallography Open Database"}, "values": {"sites": {"C1": {"Vzz_1e21_V_per_m2": 2.07, "asymmetry": 0.75}, "C2": {"Vzz_1e21_V_per_m2": 4.07, "asymmetry": 0.41}, "H1": {"Vzz_1e21_V_per_m2": 2.5, "asymmetry": 0.03, "isotope": "2H", "quadrupole_coupling_size_MHz": 0.173, "highest_NQR_line_MHz": 0.131}, "H2": {"Vzz_1e21_V_per_m2": 2.67, "asymmetry": 0.04, "isotope": "2H", "quadrupole_coupling_size_MHz": 0.185, "highest_NQR_line_MHz": 0.14}, "H3": {"Vzz_1e21_V_per_m2": 2.5, "asymmetry": 0.06, "isotope": "2H", "quadrupole_coupling_size_MHz": 0.173, "highest_NQR_line_MHz": 0.132}, "H4": {"Vzz_1e21_V_per_m2": 2.66, "asymmetry": 0.01, "isotope": "2H", "quadrupole_coupling_size_MHz": 0.184, "highest_NQR_line_MHz": 0.139}, "H5": {"Vzz_1e21_V_per_m2": 2.63, "asymmetry": 0.05, "isotope": "2H", "quadrupole_coupling_size_MHz": 0.182, "highest_NQR_line_MHz": 0.139}, "N": {"Vzz_1e21_V_per_m2": 2.27, "asymmetry": 0.09, "isotope": "14N", "quadrupole_coupling_size_MHz": 1.12, "highest_NQR_line_MHz": 0.865}, "Cl1": {"Vzz_1e21_V_per_m2": -2.65, "asymmetry": 0.68, "Vzz_axis": "at 63° to the line to its nearest atom, an H", "isotope": "35Cl", "quadrupole_coupling_size_MHz": 5.23, "highest_NQR_line_MHz": 2.81}, "Cl2": {"Vzz_1e21_V_per_m2": -2.5, "asymmetry": 0.21, "Vzz_axis": "at 77° to the line to its nearest atom, an H", "isotope": "35Cl", "quadrupole_coupling_size_MHz": 4.93, "highest_NQR_line_MHz": 2.48}}}, "ground_state": {"method": "r²SCAN+rVV10", "program": "dft", "energy_above_hull_meV_per_atom": 119, "magnetic_order": "none"}, "notes_on_the_results": {"notes": ["By Löwdin's projections, Cl1's p orbital along the axis of Vzz holds 1.92 electrons, and the two across it 1.87 each on average; Cl2's p orbital along the axis of Vzz holds 1.92 electrons, and the two across it 1.88 each on average. These counts move charge from anions to cations, so they compare only between sites with like neighbours, and to about 0.03 electron. In our tests an imbalance of under 0.2 electron followed the gradient poorly."]}, "run_times": {"this_property": ["r²SCAN+rVV10 single point with electric field gradients (34 atoms, 144 k-points): 8 s on 16 vCPUs (AMD EPYC).", "r²SCAN+rVV10 single point (34 atoms, 144 k-points): 13 s on 16 vCPUs (AMD EPYC).", "Together these used 5.6 vCPU-minutes."]}}